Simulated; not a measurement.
{"formula": "CuSiO3·H2O", "space_group": "R-3", "property": "relaxed structure and ground state", "method": {"name": "r²SCAN", "program": "dft", "in_general": "The crystal is relaxed with density functional theory in a plane-wave PAW code, using r²SCAN, a meta-GGA functional, with spin. DFT starts from a learned potential's guess (PET-MAD or PET-OMat) where that lies near the starting structure, and from the starting structure too where the guess goes far. A few collinear magnetic orders are tried wherever a moment survives, and the relaxation keeps the starting symmetry unless such an order lowers it. All this is at 0 K, for perfectly ordered crystals, without zero-point energy, spin–orbit coupling, a Hubbard U or long-range dispersion forces."}, "structure": {"cell": {"a": 14.58, "c": 7.756}, "sites": [["Cu", "18f", 0.0033, 0.406, 0.4357], ["H", "18f", 0.0279, 0.1521, 0.9547], ["H", "18f", 0.0615, 0.887, 0.1914], ["Si", "18f", 0.0415, 0.8243, 0.5414], ["O", "18f", 0.0189, 0.7191, 0.4357], ["O", "18f", 0.0443, 0.8626, 0.0726], ["O", "18f", 0.0656, 0.5584, 0.3821], ["O", "18f", 0.0716, 0.1806, 0.4166]], "relaxed_in": "r²SCAN", "starting_structure": "a measured one from the Crystallography Open Database", "before_relaxation": {"space_group": "R-3", "cell": {"a": 14.566, "c": 7.778}, "sites": [["Cu", "18f", 0.0039, 0.4065, 0.437], ["H", "18f", 0.04, 0.146, 0.941], ["H", "18f", 0.053, 0.891, 0.18], ["Si", "18f", 0.0418, 0.8244, 0.5413], ["O", "18f", 0.0188, 0.7193, 0.4359], ["O", "18f", 0.0398, 0.8578, 0.0785], ["O", "18f", 0.0656, 0.5588, 0.3806], ["O", "18f", 0.0715, 0.1809, 0.4173]]}}, "values": {"volume_Å3_per_atom": 9.92, "density_g_per_cm3": 3.3, "formation_energy_eV_per_atom": -1.695, "cohesive_energy_eV_per_atom": 4.77, "band_gap_eV": 1.84, "least_direct_gap_eV": 1.84, "magnetic_order": "antiferromagnetic", "net_spin_moment_μB_per_formula_unit": 0.0, "largest_atomic_spin_moment_μB": 0.7}, "measured": ["Measured at an unlisted temperature: a = 14.566 Å and c = 7.778 Å (Ribbe et al., American Mineralogist 62, 807, 1977; COD 9000576). The relaxed volume is 0.1% smaller. In the measured cell, the relaxed fractional coordinates put every atom but H within 0.09 Å of its measured place, and every H within 0.26 Å. A measured place of H is often rough, above all where it was found with X-rays, which hardly see H and put it too near the atom that it is bonded to."], "notes_on_the_results": {"notes": ["Relaxed CuSiO₃·H₂O: space group R-3, 48 atoms in the primitive cell, 9.92 Å³ per atom, 3.30 g/cm³", "Neighbours: Cu has 5 O (4 at 1.94 to 1.98 and 1 at 2.49 Å) [1 more O at 2.74 Å]. H1 has 1 O at 0.99 Å, and faces 1 O at 1.70 Å (O–H···O 159°). H2 has 1 O at 0.97 Å, and faces 1 O at 1.86 Å (O–H···O 172°). Si has 4 O (1 at 1.61, 1 at 1.62 and 2 at 1.65 Å) [SiO₄ tetrahedron, angles 106 to 113°]. O1 and O3 have 1 Si at 1.61 to 1.62 Å and 2 Cu at 1.94 to 1.98 Å. O2 has 2 H at 0.97 and 0.99 Å (110° apart) and 1 Cu at 2.49 Å. O4 has 2 Si at 1.65 Å (130° apart). The shortest Cu–Cu distance is 2.96 Å, Si–Si 2.98 Å and Cu–Si 3.09 Å.", "DFT ends in this structure both from the starting structure and from a learned potential's guess.", "Formation energy: −1.695 eV per atom, from fcc Cu (space group Fm-3m), H₂ molecules, Si (space group Fd-3m) and O₂ molecules.", "Magnetism: antiferromagnetic, with no net moment. Spins are opposed in all of the Cu–Cu pairs at 2.96 Å and in all at 3.15 Å. The spins form (001) layers 1.0 to 1.6 Å apart, two up and two down. The moments within atomic spheres, whose radii are about 0.4 of each atom's shortest bond and so grow with it, are Cu ±0.70 μB.", "This is the lowest state found from 14 collinear starts. On the structure relaxed from parallel spins, rougher runs with fewer k-points give the states these energies in meV per Cu, by the share of Cu–Cu pairs that are opposed: this order (all at 2.95 Å and all at 3.15 Å), −8.8; none at 2.95 Å and all at 3.15 Å, −8.4; all at 2.95 Å and 2/3 at 3.15 Å, −6.0; 2/3 at 2.95 Å and 2/3 at 3.15 Å, −5.7; parallel, 0. With each relaxed and with the full k-points, this state lies 9.7 meV per Cu below parallel spins. The list leaves out further states, from −5.4 up.", "Band gap (r²SCAN): 1.84 eV, direct. That is in the zone of the magnetic cell, which is twice as large as the crystal's primitive cell and folds its bands."]}, "run_times": {"this_calculation": ["The learned potential PET-MAD, first guess at the structure, which DFT may not use (48 atoms): 19 s on 4 vCPUs (Intel Xeon).", "r²SCAN single point, 16 runs (spin-polarised): from 6 s (48 atoms, 3×3×3 k-mesh, light settings) to 51 s (96 atoms, 2×2×2 k-mesh, light settings) on 16 vCPUs, summing to 5.9 min.", "r²SCAN single point (48 atoms, 3×3×3 k-mesh, light settings): 17 s on 4 vCPUs (Intel Xeon).", "r²SCAN relaxation, 7 runs (spin-polarised): from 21 s (48 atoms, 3×3×3 k-mesh, 7 steps) to 94 s (48 atoms, 3×3×3 k-mesh, 6 steps) on 16 vCPUs, summing to 5.4 min.", "r²SCAN single point with band energies, 2 runs (96 atoms, 54 k-points, spin-polarised): 45 s (bands at 6 k-points) and 2.1 min (bands at 28 k-points) on 16 vCPUs (Intel Xeon).", "Together these used 3.8 vCPU-hours."]}}